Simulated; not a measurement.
{"formula": "Ca4YAg5", "space_group": "P4/mmm", "property": "orbital make-up of the electronic states", "method": {"name": "r²SCAN, with Löwdin's projections of the states", "program": "our DFT code", "known_error": "In our tests on 61 crystals, our DFT code and VASP agreed within 0.05 eV on a centre and 1 point on a share nine times in ten, but another choice of orbitals often changes a share by 10 to 60% of itself, and typically moves a centre by 0.1 eV, or by 0.3 for an early metal's d and 0.7 for a metal's p."}, "notes": ["Our DFT code projects the states on free atoms' orbitals, made orthogonal by Löwdin's method, and our own script averages over energy, so counts and shares are approximate.", "A shell's centre is the mean energy of the middle 80% of its filled states, over all its element's atoms, and its marks are the means around their 10% and 90% points. Its count includes its share of the bonds, so a formally empty shell has one too.", "Energies are from the Fermi level, and states are counted down to −12 eV, or −17 for Y 4d. A shell may have gaps between its marks, so its centre is a mean and needn't be a level. Weight in a distant band can pull a mark far out, and the centre too.", "Densities of states are of both spins, and are converged to about 5%, except beside narrow peaks and in dips. Those at the Fermi level are averaged over about 0.1 eV, so beside a steep edge they take in its tail.", "The empty d shell of Ca is projected on for the shares, and not for the counts.", "The d shells of Ca and Y are wide enough to take in part of the neighbours' states, so their weight in the filled states and at the Fermi level can be too high."], "caution": "Some of these results are doubtful; see the notes after them.", "values": {"filled_shells": {"Y 4d": {"electrons_per_atom": 2.3, "centre_eV": -1.88, "lower_mark_eV": -5.3, "upper_mark_eV": -0.2}, "Ag 4d": {"electrons_per_atom": 9.9, "centre_eV": -5.09, "lower_mark_eV": -5.4, "upper_mark_eV": -4.7}}, "states_at_the_fermi_level_per_eV_per_atom": 0.79, "mean_states_per_eV_per_atom_in_ranges_from_the_fermi_level": {"−1.5 to 0 eV": 0.39, "−0.3 to 0 eV": 0.63, "0 to 0.3 eV": 0.74, "0 to 1.5 eV": 0.66}, "shares_at_the_fermi_level_percent": {"Ca 3d": 42, "Y 4d": 14, "Ag 4d": 3, "the rest": 41}, "states_at_the_fermi_level_per_eV_per_atom_of_its_element": {"Ca 3d": 0.83, "Y 4d": 1.08, "Ag 4d": 0.041}}, "structure": {"cell": {"a": 3.666, "c": 18.446}, "sites": [["Ca", "2g", 0, 0, 0.1981], ["Ca", "2g", 0, 0, 0.3998], ["Y", "1a", 0, 0, 0], ["Ag", "1d", 0.5, 0.5, 0.5], ["Ag", "2h", 0.5, 0.5, 0.0913], ["Ag", "2h", 0.5, 0.5, 0.3004]], "relaxed_in": "r²SCAN", "starting_structure": "a calculated one from the Alexandria database"}, "ground_state": {"method": "r²SCAN", "program": "our DFT code", "energy_above_hull_meV_per_atom": 25, "magnetic_order": "none"}, "notes_on_the_results": {"notes": ["Within 1.5 eV of the Fermi level the density of states, per eV and atom and averaged over about 0.1 eV, is highest (0.83) at +0.05 eV. Within 1.5 eV of the Fermi level it is lowest (0.23) at −1.25 eV.", "The rest of the states lies in shells that aren't named, such as most elements' outer s, or in no orbital, as between the atoms. At the Fermi level it is so large that the named shells are a poor description. Most metals' empty p shells aren't projected on, so their neighbours' counts and shares take in part of that weight."]}, "run_times": {"this_property": ["Our DFT code, r²SCAN single point with density of states, 2 runs (10 atoms, 300 k-points, 1,296-point k-mesh for the density of states): 18 to 24 s each on 16 vCPUs (AMD EPYC).", "Of these, the runs added for the analysis of the shells (methods run: r²SCAN) used 4.8 vCPU-minutes.", "Of these, the runs added for the analysis of the Fermi level (methods run: r²SCAN) used 6.4 vCPU-minutes.", "A calculation may also rest on runs that weren't added for it."]}}